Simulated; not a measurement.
{"formula": "SrCa6O(PO4)4", "space_group": "R-3m", "property": "refractive index and optical absorption", "method": {"name": "r²SCAN by independent particles, moved to HSE06's gap, without excitons, local fields, phonons or spin–orbit coupling", "program": "dft", "known_error": "In our tests on 54 crystals with direct gaps over 1.2 eV, it missed the refractive index measured below the gap by 3% on average, while Abbe numbers were about a quarter too high, and absorption near the edge was often only half the measured."}, "notes": ["The remaining notes are on the crystal's structure and ground state.", "The gap in r²SCAN is typically 20 to 30% too narrow, by our tests."], "values": {"refractive_index_at_long_wavelengths": 1.68, "electronic_permittivity": 2.81, "refractive_index_at_589_nm": 1.69, "birefringence_at_long_wavelengths": 0.007, "birefringence_at_589_nm": 0.007, "abbe_number": 67, "onset_of_direct_absorption_at_1_per_μm_eV": 6.08, "onset_above_band_gap_eV": 0.13, "onset_of_direct_absorption_at_10_per_μm_eV": 7.54, "direct_absorption_at_589_nm_per_μm": 0, "efficiency_of_an_ideal_solar_cell_0.5_μm_thick_by_direct_absorption_percent": 0.0}, "structure": {"cell": {"a": 7.046, "c": 25.005}, "sites": [["Sr", "3a", 0, 0, 0], ["Ca", "18h", 0.1556, 0.8444, 0.4358], ["P", "6c", 0, 0, 0.1323], ["P", "6c", 0, 0, 0.3177], ["O", "3b", 0, 0, 0.5], ["O", "6c", 0, 0, 0.1942], ["O", "6c", 0, 0, 0.3798], ["O", "18h", 0.1191, 0.8809, 0.1133], ["O", "18h", 0.1186, 0.8814, 0.7039]], "relaxed_in": "r²SCAN", "starting_structure": "a guess, made by putting other elements into another crystal's structure, and relaxing or resizing it with learned potentials"}, "ground_state": {"method": "r²SCAN", "program": "dft", "energy_above_hull_meV_per_atom": 0, "magnetic_order": "none"}, "notes_on_the_results": {"notes": ["Every transition is moved up by 1.07 eV, which makes the least direct gap 5.96 eV, as in HSE06. That is also its band gap, to within 0.02 eV.", "The transition across r²SCAN's least direct gap, at Γ, is weak: its Kane energy 2|p|²/m is 0.73 eV, as a mean over polarisations (1.1 across c and 0.00 along c). That is summed over the 2 transitions within about 0.03 eV of the lowest. The first transition at that point whose mean Kane energy is 1 eV or more lies 2.03 eV higher.", "Some polarisation reaches 1 per μm at 6.02 eV, and at 6.90 eV all of them do, a spread of 0.88 eV. By axis, it is first reached at 6.02 eV across c and 6.90 eV along c.", "Up to 13 eV, the mean ε₂, smoothed, has peaks of 3.9 at 10.0 eV and 3.9 at 10.9 eV.", "The onsets share the error of HSE06's gap. In our tests on crystals other than halides to which it gave 4 to 6 eV, HSE06 missed 14 measured band gaps by 0.4 eV on average, nearly always too narrow, and 28 edges of absorption by as much, either way."]}, "run_times": {"this_property": ["HSE06 single point with band energies (28 atoms, 16 k-points, bands at 2 k-points): 25 s on 16 vCPUs (AMD EPYC).", "r²SCAN single point with independent-particle optics, 2 runs (28 atoms, 4×4×4 k-mesh): 32 s (1 k-point for the optics, 86 empty bands) and 11 min (115 empty bands) on 4 vCPUs (AMD EPYC).", "Together these used 54 vCPU-minutes."]}}